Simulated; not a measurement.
{"material": "amorphous Zn₀.₆Zr₀.₄O₁.₄ on 4H-SiC", "family": "amorphous insulators on GaN and silicon carbide", "design": {"channel": "4H-SiC", "host": "Zn", "guest": "Zr", "share": 0.4, "nitrogen": 0}, "what": "one cell of amorphous Zn₀.₆Zr₀.₄O₁.₄", "formula": "Zn30Zr20O70", "method": "Quenched from the melt with the learned potential PET-MAD, which also gave the vibrations, and relaxed with its cell in r²SCAN (our DFT code). The gap with vibrations is from one snapshot, so its difference from the gap at rest is noisy. A gap is at Γ. It passes over one filled level for every 20 anions, and up to as many empty ones that are spread over fewer than ten atoms. The optical permittivity is from r²SCAN in VASP.", "check_against_measurements": {"summary": "Barriers for holes were compared with 18 photoemission values from three groups, mostly of simple oxides on GaN. A change of insulator within one group's values was 0.63 eV off, against 1.03 eV for predicting no change, but among the metal oxides alone it was hardly better than predicting no change. Barriers for electrons failed the same check (1.6 eV off, no better than no change), and oxynitrides, the interface's own dipole and the other properties are unchecked.", "properties": {"barrier for holes": {"bar": "missed, with an error in a change of 0.63 eV, where 0.5 was allowed and predicting no change gives 1.03", "least_change_taken_as_resolved": "0.65 eV"}}, "failed": {"barrier for electrons": "an error in a change of 1.63 eV, against a bar of 0.50 and 1.60 for predicting no change"}}, "known_limit": "Against 12 measured cases on GaN and SiC, ten of this method's conduction edges were within about 0.8 eV, as often high as low. MgO's was about 3 eV too low, and that of an oxide of Al and Ti 1.5 eV too high. So a change in the barrier for electrons between insulators was no better than predicting none.", "caveats": ["By our own rule, a cell is partly crystallised if its cations' strongest Bragg peak is over half a perfect crystal's. Glassy ones have 0.15 to 0.4 of it, and some lie between.", "The hybrid's gaps of these glasses can miss those of real films by about 2 eV either way. Silica's is 9.9 eV against a measured 8.9 (Afanas'ev and Stesmans, 2000), and MgO's barriers on GaN are 2.3 eV for holes and 0.1 for electrons, against a measured 1.2 and 2.8 (Supardan and colleagues, 2019)."], "quench_ps": 13.8, "partly_crystallised": false, "density_g_cm3": 5.324, "optical_permittivity_zz": 4.096, "gap_ev": {"r2scan": 2.871, "hse06": 4.047, "dielectric_dependent_pbe0": 4.729, "dielectric_dependent_pbe0_with_vibrations": 4.554}, "cations": {"Zn": {"anions_around": 4.067, "median_bond_angstrom": 1.986}, "Zr": {"anions_around": 6.3, "median_bond_angstrom": 2.123}}, "largest_force_left_ev_angstrom": 0.028, "structure_from_learned_potential": {"lattice_angstrom": [[11.547, 0.0, 0.0], [0.0, 11.547, 0.0], [0.0, 0.0, 11.547]], "sites_fractional": [["O", 0.5466, 0.3804, 0.209], ["O", 0.5219, 0.1323, 0.1731], ["Zr", 0.7988, 0.3112, 0.4549], ["O", 0.9004, 0.1372, 0.7958], ["O", 0.1772, 0.0206, 0.0929], ["Zn", 0.8446, 0.8649, 0.5243], ["Zn", 0.3143, 0.9733, 0.039], ["O", 0.7195, 0.2535, 0.8733], ["O", 0.4625, 0.9485, 0.0023], ["Zr", 0.297, 0.3748, 0.6422], ["O", 0.624, 0.2418, 0.4396], ["O", 0.8923, 0.8207, 0.3694], ["Zn", 0.5549, 0.1365, 0.3308], ["O", 0.0276, 0.6301, 0.7737], ["Zn", 0.8047, 0.6871, 0.3051], ["O", 0.7305, 0.9832, 0.8138], ["Zn", 0.5505, 0.7012, 0.183], ["O", 0.2298, 0.0292, 0.5699], ["O", 0.6703, 0.9953, 0.3013], ["Zn", 0.2891, 0.4501, 0.3866], ["Zn", 0.1419, 0.974, 0.2557], ["Zr", 0.703, 0.6007, 0.5748], ["Zn", 0.6736, 0.4626, 0.2753], ["Zn", 0.5295, 0.3855, 0.4895], ["Zn", 0.0668, 0.1406, 0.1154], ["O", 0.0702, 0.7971, 0.1917], ["O", 0.7924, 0.2575, 0.6277], ["O", 0.679, 0.7223, 0.4361], ["Zn", 0.021, 0.6311, 0.1295], ["O", 0.1784, 0.4715, 0.275], ["Zr", 0.1317, 0.6713, 0.6388], ["O", 0.7767, 0.9659, 0.0886], ["O", 0.6263, 0.798, 0.0698], ["Zr", 0.0606, 0.217, 0.8472], ["O", 0.5738, 0.5681, 0.9862], ["Zn", 0.2916, 0.6662, 0.0194], ["Zr", 0.8824, 0.3302, 0.1345], ["O", 0.3876, 0.6612, 0.1619], ["O", 0.8438, 0.5017, 0.6351], ["O", 0.9578, 0.9452, 0.9545], ["Zn", 0.4742, 0.4804, 0.088], ["Zn", 0.6994, 0.8224, 0.7564], ["Zr", 0.5441, 0.2896, 0.7914], ["Zn", 0.0366, 0.4847, 0.3728], ["O", 0.1084, 0.6173, 0.4672], ["Zr", 0.805, 0.3734, 0.777], ["O", 0.8446, 0.509, 0.8863], ["O", 0.8262, 0.3843, 0.2927], ["O", 0.7989, 0.7449, 0.6404], ["O", 0.4495, 0.8129, 0.4951], ["Zn", 0.3374, 0.3136, 0.9329], ["O", 0.3031, 0.6962, 0.6563], ["Zr", 0.1599, 0.4112, 0.1111], ["Zn", 0.0122, 0.4288, 0.6234], ["Zr", 0.3384, 0.8052, 0.7926], ["O", 0.9711, 0.0185, 0.2076], ["O", 0.2736, 0.3076, 0.4789], ["O", 0.1543, 0.1089, 0.3504], ["O", 0.0491, 0.2842, 0.2043], ["O", 0.9619, 0.6115, 0.2925], ["Zn", 0.8205, 0.0683, 0.2673], ["Zn", 0.1138, 0.9162, 0.9113], ["O", 0.4143, 0.1686, 0.8506], ["Zr", 0.781, 0.0829, 0.6713], ["O", 0.4409, 0.0609, 0.443], ["O", 0.4006, 0.6673, 0.8847], ["O", 0.1676, 0.4914, 0.6436], ["O", 0.5345, 0.8406, 0.798], ["O", 0.8677, 0.1679, 0.3927], ["O", 0.3245, 0.419, 0.0692], ["Zr", 0.53, 0.0147, 0.8445], ["O", 0.6413, 0.4329, 0.7471], ["O", 0.7721, 0.1879, 0.1284], ["O", 0.2025, 0.2544, 0.7238], ["Zn", 0.4301, 0.6557, 0.5528], ["Zn", 0.0243, 0.5173, 0.9007], ["O", 0.6935, 0.9624, 0.5501], ["O", 0.5587, 0.6254, 0.6588], ["Zn", 0.0337, 0.2167, 0.3696], ["O", 0.7308, 0.6998, 0.8691], ["O", 0.9516, 0.2024, 0.9986], ["O", 0.6765, 0.4685, 0.4564], ["O", 0.4022, 0.5008, 0.4935], ["Zr", 0.0577, 0.7545, 0.3684], ["Zn", 0.5252, 0.1438, 0.5601], ["Zn", 0.3264, 0.9223, 0.4812], ["O", 0.9857, 0.4531, 0.0605], ["Zr", 0.7469, 0.592, 0.0155], ["Zn", 0.2812, 0.1484, 0.4438], ["Zn", 0.506, 0.5465, 0.8106], ["Zn", 0.8633, 0.6475, 0.7719], ["O", 0.9927, 0.3665, 0.7832], ["O", 0.8763, 0.7059, 0.0772], ["O", 0.2286, 0.8512, 0.3532], ["Zr", 0.5957, 0.8769, 0.4235], ["Zn", 0.3452, 0.7808, 0.2644], ["O", 0.3739, 0.9713, 0.7556], ["O", 0.9853, 0.3593, 0.4715], ["Zn", 0.2871, 0.1102, 0.7451], ["O", 0.066, 0.8179, 0.541], ["O", 0.1539, 0.8322, 0.7459], ["O", 0.149, 0.5797, 0.0267], ["O", 0.3948, 0.414, 0.7917], ["O", 0.2511, 0.8301, 0.9517], ["Zn", 0.5552, 0.7387, 0.9344], ["Zr", 0.0914, 0.9607, 0.6446], ["O", 0.9229, 0.9954, 0.6075], ["O", 0.7409, 0.4144, 0.0723], ["O", 0.5157, 0.3305, 0.9645], ["Zr", 0.5995, 0.9639, 0.1262], ["O", 0.5018, 0.8568, 0.2631], ["O", 0.1254, 0.0541, 0.802], ["Zr", 0.6103, 0.2629, 0.0888], ["Zr", 0.8091, 0.0914, 0.9519], ["Zr", 0.9276, 0.8759, 0.1054], ["O", 0.5968, 0.1263, 0.7097], ["O", 0.4662, 0.2927, 0.6209], ["O", 0.6924, 0.6139, 0.2075], ["O", 0.6267, 0.0892, 0.9824], ["O", 0.1695, 0.2804, 0.9727]]}, "structure_after_r2scan": {"lattice_angstrom": [[11.617, -0.161, 0.14], [-0.161, 11.605, 0.062], [0.14, 0.062, 11.354]], "sites_fractional": [["O", 0.5472, 0.3696, 0.2035], ["O", 0.5256, 0.1284, 0.1737], ["Zr", 0.8032, 0.3238, 0.4614], ["O", 0.9007, 0.1292, 0.797], ["O", 0.1751, 0.0265, 0.0849], ["Zn", 0.8523, 0.8522, 0.5236], ["Zn", 0.3163, 0.98, 0.0404], ["O", 0.7098, 0.2661, 0.8696], ["O", 0.4634, 0.9504, 0.0074], ["Zr", 0.2977, 0.3775, 0.6399], ["O", 0.6267, 0.2437, 0.4432], ["O", 0.8905, 0.8173, 0.3583], ["Zn", 0.5592, 0.1403, 0.3325], ["O", 0.0241, 0.6292, 0.7699], ["Zn", 0.8018, 0.6749, 0.3075], ["O", 0.728, 0.98, 0.8147], ["Zn", 0.5458, 0.695, 0.1898], ["O", 0.2225, 0.0321, 0.5677], ["O", 0.669, 0.9961, 0.3145], ["Zn", 0.2938, 0.4613, 0.3846], ["Zn", 0.1398, 0.9775, 0.2549], ["Zr", 0.7011, 0.5807, 0.5843], ["Zn", 0.6732, 0.4543, 0.2686], ["Zn", 0.527, 0.3821, 0.4855], ["Zn", 0.0727, 0.1495, 0.1191], ["O", 0.0719, 0.8053, 0.1919], ["O", 0.8008, 0.2476, 0.6284], ["O", 0.6771, 0.7109, 0.4381], ["Zn", 0.0205, 0.6362, 0.1268], ["O", 0.185, 0.4726, 0.2716], ["Zr", 0.137, 0.6707, 0.6367], ["O", 0.7732, 0.9634, 0.1037], ["O", 0.6209, 0.7978, 0.0749], ["Zr", 0.0599, 0.2144, 0.8462], ["O", 0.5723, 0.5684, 0.978], ["Zn", 0.2918, 0.6768, 0.0344], ["Zr", 0.8827, 0.3303, 0.1309], ["O", 0.3825, 0.6656, 0.1775], ["O", 0.8478, 0.4746, 0.6022], ["O", 0.9511, 0.9415, 0.9662], ["Zn", 0.4787, 0.4668, 0.0813], ["Zn", 0.688, 0.8189, 0.7356], ["Zr", 0.5437, 0.2954, 0.7853], ["Zn", 0.0444, 0.486, 0.3693], ["O", 0.1249, 0.6205, 0.4601], ["Zr", 0.8053, 0.3726, 0.7667], ["O", 0.8329, 0.5161, 0.8699], ["O", 0.8282, 0.3886, 0.2905], ["O", 0.8012, 0.7258, 0.6368], ["O", 0.4483, 0.8188, 0.5037], ["Zn", 0.3366, 0.3039, 0.9345], ["O", 0.3065, 0.6913, 0.6635], ["Zr", 0.1607, 0.4188, 0.1066], ["Zn", 0.0197, 0.422, 0.6161], ["Zr", 0.3346, 0.8101, 0.7947], ["O", 0.9706, 0.0226, 0.213], ["O", 0.2737, 0.3149, 0.4756], ["O", 0.1583, 0.1201, 0.336], ["O", 0.0448, 0.2929, 0.2027], ["O", 0.9638, 0.6108, 0.2951], ["Zn", 0.8198, 0.0733, 0.2774], ["Zn", 0.1136, 0.9308, 0.9344], ["O", 0.4163, 0.1681, 0.8495], ["Zr", 0.785, 0.0764, 0.6696], ["O", 0.4314, 0.0731, 0.4425], ["O", 0.3956, 0.6777, 0.8949], ["O", 0.1688, 0.4915, 0.646], ["O", 0.5313, 0.8444, 0.7976], ["O", 0.8662, 0.175, 0.3995], ["O", 0.3244, 0.4209, 0.061], ["Zr", 0.5344, 0.0163, 0.8439], ["O", 0.6479, 0.4298, 0.7118], ["O", 0.7728, 0.1882, 0.1304], ["O", 0.2039, 0.2521, 0.7232], ["Zn", 0.4353, 0.6571, 0.5581], ["Zn", 0.0119, 0.5094, 0.8868], ["O", 0.6959, 0.9372, 0.5665], ["O", 0.5589, 0.63, 0.6694], ["Zn", 0.0329, 0.2162, 0.369], ["O", 0.7334, 0.7165, 0.8736], ["O", 0.9522, 0.1957, 0.9993], ["O", 0.6721, 0.4682, 0.45], ["O", 0.4066, 0.5036, 0.4949], ["Zr", 0.0585, 0.7542, 0.3691], ["Zn", 0.522, 0.144, 0.5614], ["Zn", 0.3311, 0.9317, 0.4844], ["O", 0.9896, 0.4464, 0.0415], ["Zr", 0.7427, 0.5951, 0.0117], ["Zn", 0.2789, 0.1564, 0.438], ["Zn", 0.4871, 0.5577, 0.8155], ["Zn", 0.8689, 0.6732, 0.7845], ["O", 0.9902, 0.3617, 0.7797], ["O", 0.8756, 0.7026, 0.0822], ["O", 0.2256, 0.8598, 0.358], ["Zr", 0.6022, 0.8646, 0.4303], ["Zn", 0.3452, 0.7878, 0.2762], ["O", 0.3773, 0.9744, 0.7509], ["O", 0.9945, 0.356, 0.4644], ["Zn", 0.2883, 0.1094, 0.7424], ["O", 0.0534, 0.8109, 0.5433], ["O", 0.1588, 0.8291, 0.7396], ["O", 0.1518, 0.5878, 0.0395], ["O", 0.3983, 0.4167, 0.7885], ["O", 0.2472, 0.8384, 0.9544], ["Zn", 0.5536, 0.7451, 0.9366], ["Zr", 0.0887, 0.957, 0.6483], ["O", 0.9233, 0.9879, 0.605], ["O", 0.7439, 0.4152, 0.0676], ["O", 0.5135, 0.3299, 0.9622], ["Zr", 0.5966, 0.9612, 0.1355], ["O", 0.5039, 0.8551, 0.2718], ["O", 0.1227, 0.0505, 0.8049], ["Zr", 0.6157, 0.257, 0.0784], ["Zr", 0.8151, 0.077, 0.9576], ["Zr", 0.9199, 0.8739, 0.1247], ["O", 0.6005, 0.1281, 0.7063], ["O", 0.4589, 0.2887, 0.6193], ["O", 0.6864, 0.6096, 0.2042], ["O", 0.634, 0.0865, 0.9831], ["O", 0.1683, 0.2752, 0.9735]]}, "run_times": ["r²SCAN and HSE06 on the channel's crystal in our DFT code (8 atoms): 8 s on 16 vCPUs (Intel Xeon).", "melt, quench and vibrations of the glass with PET-MAD, 6 runs (120 atoms): 1,782 to 2,508 s each on 4 vCPUs (AMD EPYC).", "r²SCAN relaxation of the glass in our DFT code, 6 runs (120 atoms): 256 to 1,045 s each on 16 vCPUs (Intel Xeon).", "levels of the glass in our DFT code, once with HSE06 and twice with dielectric-dependent PBE0, 6 runs (120 atoms): 547 to 1,359 s each on 16 vCPUs (Intel Xeon).", "melt and quench of the insulator on the channel with PET-MAD, 10 runs (288 atoms): 636 to 2,735 s each on 16 vCPUs (AMD EPYC, Intel Xeon).", "r²SCAN relaxation of the stack in our DFT code, 10 runs (384 atoms): 266 to 591 s each on 16 vCPUs (Intel Xeon)."]}